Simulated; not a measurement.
{"formula": "NpFeCoP2", "space_group": "I-4m2", "property": "Bader charges", "method": {"name": "r²SCAN, with Bader's analysis of the density", "program": "our DFT code", "known_error": "In our tests on over 100 crystals, our DFT code's and VASP's mean charges of an element differed by 0.01 e in the median, and by about 0.3 e at most, in perchlorates, where our DFT code's match a calculation with all the electrons."}, "notes": ["A Bader charge is not an oxidation state: in a salt it's usually smaller, and in an alloy it also counts how the atoms share the space.", "Our own script averages the atoms' charges, and gives any maximum of the density on a bond between two like atoms of a non-metal or metalloid to those atoms.", "Electrons between the atoms, as in an electride, count as an atom's unless the density has a maximum there.", "The values leave out spin–orbit coupling.", "The remaining notes are on the crystal's structure and ground state.", "A partly filled 5f shell has several states in r²SCAN, and a calculation can end in one that is up to 0.1 eV per atom above the lowest, with another gap and another ranking of the magnetic orders. In our tests, r²SCAN's volumes for metals with moments on uranium, plutonium or americium ran from 6% too small to 15% too large.", "The ground state's moments on neptunium are the spins alone, without the orbital moments that spin–orbit coupling brings. The real moments on neptunium, and their order, may be quite different, and in many such metals they vanish.", "DFT can miss strong correlation in the 5f bands of neptunium, so the real states at the Fermi level may be quite different.", "r²SCAN can give a metal moments that are too large, or that the real one lacks, and can choose the wrong order."], "caution": "The crystal's structure or ground state is in some doubt; see the notes after the results.", "values": {"mean_charges_e": {"Np": 1.49, "Fe": 0.2, "Co": 0.02, "P": -0.86}, "mean_basin_volumes_Å3": {"Np": 19.9, "Fe": 10.5, "Co": 10.7, "P": 16.2}}, "structure": {"cell": {"a": 3.676, "c": 10.867}, "sites": [["Np", "2a", 0, 0, 0], ["Fe", "2c", 0, 0.5, 0.25], ["Co", "2d", 0, 0.5, 0.75], ["P", "4e", 0, 0, 0.3572]], "relaxed_in": "r²SCAN", "starting_structure": "a calculated one from the Alexandria database"}, "ground_state": {"method": "r²SCAN", "program": "our DFT code", "energy_above_hull_meV_per_atom": 0, "magnetic_order": "antiferromagnetic"}, "notes_on_the_results": {"notes": ["The remaining notes are on the crystal's structure and ground state.", "In its magnetic order, a distortion strains the crystal by up to 0.2%, which is averaged out in the structure that is given."]}, "run_times": {"this_property": ["Our DFT code, r²SCAN single point with Bader charges (10 atoms, 600 k-points, spin-polarised): 6.8 min on 16 vCPUs (Intel Xeon)."]}}